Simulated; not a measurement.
{"formula": "Cu2Al2Se3S", "space_group": "C2", "property": "point defect", "of": {"defect": "F on Se's site", "site": ["Se", "2a", 0, 0.7332, 0]}, "method": {"name": "r²SCAN supercell at one k-point, searched from several starting structures in PBEsol, corrected for its size, and set against HSE06's band edges", "program": "VASP 6.6.1, with our DFT code for the band edges and the permittivity, and pydefect 0.10.1 for the correction", "known_error": "Twenty donors' levels were 0.15 eV from measured ones on average, but the seven deeper than 0.1 eV were 0.4 off and the worst 1.4; formation energies were 0.5 eV off for Schottky and Frenkel pairs, nearly all in halides, and a like calculation of neutral oxygen vacancies was 0.8 eV off."}, "notes": ["F₂ is taken as no richer than at 1000 K and 1 bar, and all else is at 0 K.", "The remaining notes are on the crystal's structure and ground state.", "r²SCAN puts Cu's and Ag's filled d levels too high, so such a compound's gap is typically 0.6 to 1.1 eV too narrow, and can close."], "caution": "Some of these results are doubtful; see the notes after them.", "structure": {"cell": {"a": 12.183, "b": 5.52, "c": 5.516, "beta": 116.53}, "sites": [["Cu", "4c", 0.1179, 0, 0.8519], ["Al", "4c", 0.1227, 0.4793, 0.3787], ["Se", "2a", 0, 0.7332, 0], ["Se", "4c", 0.2502, 0.7341, 0.7502], ["S", "2b", 0, 0.2471, 0.5]], "relaxed_in": "r²SCAN", "starting_structure": "a calculated one from the Open Quantum Materials Database"}, "values": {"host_band_gap_eV": 2.46, "stable_charges": [1, -1], "transition_levels": [{"charges": "+1/-1", "above_valence_band_eV": 1.86, "below_conduction_band_eV": 0.6}], "formation_energy_with_fermi_level_at_valence_band_top_eV": {"+1": 0.9, "-1": 4.63}, "formation_energy_with_fermi_level_in_mid_gap_eV": 2.13, "growth_for_these_energies": {"favours_the_defect": "most", "chemical_potentials_from_elements_at_0_K_eV": {"F": -4.82, "Se": -0.99}, "in_equilibrium_with": ["elemental Cu", "solid CuAlS₂ from the Materials Project", "solid AlF₃ from the Materials Project", "solid CuAl₅Se₈ (structure by analogy)"]}}, "ground_state": {"method": "r²SCAN", "program": "our DFT code", "energy_above_hull_meV_per_atom": 4, "magnetic_order": "none"}, "notes_on_the_results": {"notes": ["Charges from +1 to −1 were calculated, in a supercell of 48 atoms whose images lie 10.3 Å apart. There, at one mean-value k-point, away from Γ, VASP relaxed ten defect structures with PBEsol, and then, with r²SCAN, the best at each charge that the defect held. A relaxation stops, often at its first step in the second functional, once it is predicted to gain under 4 meV more in the first or 8 meV in the second, and that gain is counted. One that runs out of steps may have up to 50 meV left. The size correction (after Kumagai and Oba) uses a static permittivity of 8.5 to 8.9 by axis. Of two sites it is on the one that is lowest at a charge of +1, by 0.05 eV in PBEsol. Its other charges were started only there, and on another site its levels may differ.", "Aligned by the mean electrostatic potential, HSE06's valence-band top lies 0.73 eV below r²SCAN's, and its conduction-band bottom 0.05 eV above r²SCAN's, whose gap is 1.68 eV with the supercell's settings. Unless it is said below, a deep level stays put while those edges move, so its depth changes by that edge's shift.", "The level (+1/−1) takes more than one electron at once (negative U), and there the charge 0 lies 0.21 eV higher with its electron self-trapped (and its self-interaction taken out).", "At a charge of +1, it has 2 Al at 1.86 Å, where Se had 2 Al at 2.40 Å and 2 Cu at 2.44 Å (of which 2 Cu are now 3.70 Å away), and lies 1.0 Å off the site. At a charge of −1, it has 1 Al at 1.73 Å and 1 Cu at 2.19 Å, where Se had 2 Al at 2.40 Å and 2 Cu at 2.44 Å (of which 1 Cu is now 3.46 Å away and 1 Al is now 3.14 Å away), and lies 1.2 Å off the site, and one Al atom has moved 0.7 Å towards the defect's site.", "These energies put the crystal 4 meV per atom above its competing phases of other formulas, which is within the functional's error, so it is taken as level with them, which narrows the chemical potentials' range or fixes them.", "The following capture's numbers are only for information, and aren't settled, since one of its two states is never stable. At a charge of 0 the defect can capture a hole from the valence-band top, which frees 2.08 eV. The atoms then move, by 3.7 amu^½ Å in mass-weighted distance, and give 0.76 eV to phonons, so the emission peaks at 1.32 eV. Of that relaxation, 0.05 eV is the correction for the cell's size, mostly for the ions' polarisation beyond it. The motion and its forces are only those within the cell. By the forces that set off that motion, the phonons' mean energy is 35 meV, and so the Huang–Rhys factor is 22. That makes the band 0.38 eV wide at half its height in the cold, and 0.50 eV at 300 K. The two states' parabolas cross 0.57 eV up, which is the classical barrier to capture without light. Any error in HSE06's gap passes into these energies. This capture is at the level (+1/0), 2.08 eV above the valence-band top and 0.39 eV below the conduction-band bottom. That isn't among the levels above, since the state at a charge of 0 misses being stable by 0.21 eV where it comes nearest. In that state the electron traps itself. 28% of its orbital is on one Al, with 16% on one Se, 8% on one S, 7% on one Cu and 6% on one F nearby. The Al's bond to F, of 1.86 Å, lengthens by 0.17 Å, its bond to S, of 2.25 Å, lengthens by 0.17 Å, and its 2 bonds to Se, of 2.36 to 2.41 Å, lengthen by 0.16 Å. The Al moves 0.26 Å relative to those neighbours.", "With the Fermi level at the valence-band top, the formation energy is 2.98 eV at a charge of 0. By these runs that charge is never stable.", "Only the nearest neighbours are listed, so longer bonds may be left out. HSE06 often makes so wide a gap too narrow, by a few tenths of an eV or, in the widest, by over 2 eV, so levels may lie further from one edge or both than is given, and one just inside the true gap may be missed. The edges' error also passes into the formation energies of charged states, and of those with a shallow or localised carrier."]}, "run_times": {"this_property": ["Our DFT code, r²SCAN single point (8 atoms, 60 k-points): 9 s on 4 vCPUs (Intel Xeon).", "Our DFT code, HSE06 single point with band energies (8 atoms, 60 k-points, bands at 2 k-points): 64 s on 16 vCPUs (AMD EPYC).", "Our DFT code, r²SCAN single point with band energies (8 atoms, 135 k-points, bands at 4 k-points): 18 s on 4 vCPUs (Intel Xeon 6975P-C).", "Our DFT code, r²SCAN DFPT Γ-point phonons, permittivity and Born charges with their ground state (8 atoms, 96 k-points, further k-points of its own for the field's response): 1.9 min on 4 vCPUs (AMD EPYC 9R45).", "pydefect, finite-size charge corrections, 12 runs: 2 to 3 s each on 4 vCPUs (AMD EPYC), summing to 25 s.", "Its runs, timed or not, include those on the perfect crystal, and any on an element, but not those behind its hull of competing phases."]}}